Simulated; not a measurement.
{"formula": "BaSrMgWO6", "space_group": "F-43m", "property": "lattice thermal conductivity", "of": {"temperature_K": 300}, "method": {"name": "the phonons' Boltzmann equation with three-phonon, four-phonon and isotope scattering, and wave-like tunnelling between branches, on forces from r²SCAN", "program": "The DFT code, phono3py 4.13 and FourPhonon 1.3, with our own scripts for the force constants", "known_error": "In our test of r²SCAN near 300 K on 7 crystals with such strongly damped phonons, it was typically a factor of 1.4 from the measured value, and mostly too low. Our tests had no runs at half the displacements."}, "notes": ["Ba and Sr are ordered here on sites with like surroundings, over which a real sample may mix them at random. The conductivity is the ordered model's. Scattering by disorder is left out, so the disordered alloy's may be several times lower, above all where it mixes unlike masses.", "The conductivity is a mean over directions, for the perfect lattice as it is at 0 K, whether or not that survives to this temperature.", "The force constants were fitted to the forces in 68 randomly displaced supercells, with Born charges found by perturbation theory with r²SCAN.", "The strongest bonds set the cubic forces' share, which says little of a loosely held atom.", "The carriers' medians are weighted by the heat that each mode carries, and that of the free path needn't be the product of the other two. These medians follow whichever modes still carry the heat, so more scattering can raise them.", "Branches are counted from the lowest at each wavevector.", "The phonons' mesh has 729 wavevectors, and a listed mode's share of the heat is that of all its equivalent wavevectors together. The modes nearest Γ also stand for the longer waves that the mesh misses, so their shares, and those of the lowest frequencies, depend on the mesh. The four-phonon rates are sampled at random, so the lifetime and share of a mode that is scattered mostly that way can be far off.", "Tunnelling between branches is in the conductivity, and is left out of the shares of the heat and of the medians.", "Wavevectors q are in the reciprocal axes of the conventional cell.", "The values leave out spin–orbit coupling.", "The remaining notes are on the crystal's structure and ground state.", "In a wide-gap oxide of Ti, V, Nb, Ta, Mo or W, the gap in r²SCAN is typically 0 to 15% below the measured edge of absorption, by our tests."], "caution": "Some of these results are doubtful; see the notes after them.", "structure": {"cell": {"a": 8.017}, "sites": [["Ba", "4a", 0, 0, 0], ["Sr", "4b", 0.5, 0.5, 0.5], ["Mg", "4c", 0.25, 0.25, 0.25], ["W", "4d", 0.75, 0.75, 0.75], ["O", "24g", 0.5101, 0.25, 0.25]], "relaxed_in": "r²SCAN", "starting_structure": "a calculated one from the Materials Project"}, "values": {"conductivity_W_per_m_K": 2.1, "isotopically_pure_conductivity_W_per_m_K": 2.2, "conductivity_in_100_nm_grains_W_per_m_K": 2.0, "frequency_below_which_heat_is_carried_in_100_nm_grains_cm-1": {"50%": 135, "90%": 379}, "percent_of_heat_by_the_lowest_three_branches_in_100_nm_grains": 17, "lattice_thermal_diffusivity_mm2_per_s": 0.84, "isochoric_heat_capacity_MJ_per_m3_K": 2.55, "heat_carriers": {"median_free_path_nm": null, "median_speed_km_per_s": 2.8, "median_lifetime_ps": null, "percent_of_heat_capacity_that_carries_half_the_heat": null}, "frequency_below_which_heat_is_carried_cm-1": {"50%": 125, "90%": 372}, "percent_of_heat_by_frequency_cm-1": {"0 to 50": 20, "50 to 100": 22, "100 to 150": 16, "150 to 200": 8, "200 to 250": 2, "250 to 300": 4, "300 to 350": 13, "350 to 400": 7, "400 to 450": 4, "over 450": 5}, "percent_of_heat_by_branch": {"1": 4, "2": 10, "3": 3, "4": 22, "5": 2, "6": 5, "7 to 30": 55}, "modes_that_carry_the_most_heat": [{"branch": 4, "at": "q = (1/9, 1/9, 1/9)", "equivalent_wavevectors": 8, "frequency_cm-1": 49, "speed_km_per_s": 6.0, "lifetime_ps": null, "percent_of_heat": null}, {"branch": 4, "at": "q = (2/9, 0, 0)", "equivalent_wavevectors": 6, "frequency_cm-1": 54, "speed_km_per_s": 5.5, "lifetime_ps": null, "percent_of_heat": null}, {"branch": 4, "at": "q = (1/3, 1/9, 1/9)", "equivalent_wavevectors": 24, "frequency_cm-1": 84, "speed_km_per_s": 4.5, "lifetime_ps": null, "percent_of_heat": null}, {"branch": 2, "at": "q = (1/3, 1/9, 1/9)", "equivalent_wavevectors": 24, "frequency_cm-1": 50, "speed_km_per_s": 2.8, "lifetime_ps": null, "percent_of_heat": null}, {"branch": 2, "at": "q = (2/9, 2/9, 0)", "equivalent_wavevectors": 12, "frequency_cm-1": 46, "speed_km_per_s": 3.1, "lifetime_ps": null, "percent_of_heat": null}, {"branch": 18, "at": "q = (7/9, 1/3, 1/9)", "equivalent_wavevectors": 48, "frequency_cm-1": 337, "speed_km_per_s": 3.3, "lifetime_ps": null, "percent_of_heat": null}, {"branch": 4, "at": "q = (2/9, 2/9, 2/9)", "equivalent_wavevectors": 8, "frequency_cm-1": 94, "speed_km_per_s": 4.8, "lifetime_ps": null, "percent_of_heat": null}, {"branch": 1, "at": "q = (1/9, 1/9, 1/9)", "equivalent_wavevectors": 8, "frequency_cm-1": 26, "speed_km_per_s": 3.0, "lifetime_ps": null, "percent_of_heat": null}], "heat_capacity_weighted_anharmonic_linewidth_percent_of_frequency": 5.1, "that_linewidth_without_four_phonon_scattering_percent": 3.0, "cubic_forces_at_classical_thermal_displacements_percent_of_harmonic": 14, "four_phonon_percent_of_heat_carrying_phonons_scattering": 29, "tunnelling_percent_of_conductivity": 22}, "ground_state": {"method": "r²SCAN", "program": "dft", "energy_above_hull_meV_per_atom": 11, "magnetic_order": "none"}, "notes_on_the_results": {"notes": ["Each supercell was also run at half its displacements. The harmonic constants were fitted to the combination of both sets of forces in which the quartic ones cancel.", "In a piezoelectric crystal single modes' lifetimes are sensitive to the dynamical quadrupoles, which are left out. So the listed modes have no lifetimes or shares of the heat, and only the speed is given for the carriers.", "The conductivity would be 51% higher without four-phonon scattering, and 3% lower in the relaxation-time approximation.", "Our own correction for the longest sound waves, which phono3py's mesh samples poorly, gives 7% of the conductivity.", "The grains' walls are taken to scatter every phonon. The conductivity in grains includes 0.47 W/(m K) of tunnelling, which was calculated again with the walls' scattering added to the modes' widths.", "Tunnelling isn't calculated again for the mean values without four-phonon scattering and with one isotope of each element, but is held at 0.47 W/(m K).", "By the fitted force constants, the lowest optical mode at Γ is 12 cm⁻¹, with 100% of its kinetic energy on O; and the lowest mode of the waves that double the cell, at L, is 74 cm⁻¹, moving the atoms mostly across the wavevector, with 40% of its kinetic energy on Sr, 26% on W, 23% on Ba and 10% on O. Under 40 cm⁻¹ the fit can be off by tens of cm⁻¹, and can hide a weak instability. A mode can be low because its atoms are heavy, so these shares needn't show which atom is held most loosely.", "At 300 K its phonons are strongly damped. Heat then also shifts their frequencies, which is left out, and can change the value by a third or more.", "In its harmonic spectrum, by frozen waves, a mode at Γ or on the zone's boundary is too soft, beside the calculation's noise, to be sure of its frequency or that it's real."]}, "run_times": {"this_property": ["Drawing of randomly displaced supercells: 2 s on 4 vCPUs (AMD EPYC).", "r²SCAN single point, 52 runs: from 8 s (30 atoms, 12 k-points) to 25 s (40 atoms, 12 k-points) on 4 vCPUs (AMD EPYC), summing to 15 min.", "r²SCAN single point, 20 runs (50 atoms): from 7 s to 11 s (both of those: 9 k-points) on 16 vCPUs (AMD EPYC), summing to 3.1 min.", "r²SCAN DFPT permittivity and Born charges with their ground state (10 atoms, 4×4×4 k-mesh, further k-points of its own for the field's response): 12 s on 4 vCPUs (AMD EPYC).", "r²SCAN single point, 68 runs: from 9 s (30 atoms, 9 k-points) to 70 s (50 atoms, 9 k-points) on 4 vCPUs (Intel Xeon), summing to 35 min.", "phono3py and FourPhonon, phonon Boltzmann transport with three-phonon scattering and randomly sampled four-phonon processes, after a fit of force constants to given forces (10 atoms, 729 three-phonon q-points): 43 s on 16 vCPUs (Intel Xeon).", "Together these used 4.4 vCPU-hours."]}}